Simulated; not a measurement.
{"formula": "MnSiO3", "space_group": "P-1", "property": "a calculation that gave no result", "of": {"calculation": "a search for hops in a learned potential", "settings": {"ion": "Mn", "by": "interstitial"}}, "method": {"name": "a search for hops in a learned potential, for the crystal as relaxed in r²SCAN+U (U = 1.7 eV on Mn)", "program": "UPET 0.3.1, and the DFT code"}, "notes": ["The remaining notes are on the crystal's structure and ground state.", "In our tests on oxides of divalent Mn or Ni, the gap in r²SCAN with a U was mostly too narrow, by up to 1.8 eV.", "r²SCAN+U can choose the wrong magnetic order, or give one to a crystal that really has none."], "caution": "The crystal's structure or ground state is in some doubt; see the notes after the results.", "structure": {"cell": {"a": 6.73, "b": 7.613, "c": 16.004, "alpha": 91.96, "beta": 96.12, "gamma": 94.8}, "sites": [["Mn", "2i", 0.0429, 0.0678, 0.1047], ["Mn", "2i", 0.0675, 0.5341, 0.606], ["Mn", "2i", 0.1595, 0.6146, 0.8059], ["Mn", "2i", 0.1725, 0.145, 0.3129], ["Mn", "2i", 0.1958, 0.6888, 0.0174], ["Mn", "2i", 0.2631, 0.2395, 0.5081], ["Mn", "2i", 0.3759, 0.8518, 0.2066], ["Si", "2i", 0.1205, 0.2065, 0.7517], ["Si", "2i", 0.2201, 0.8368, 0.4704], ["Si", "2i", 0.2412, 0.2878, 0.9342], ["Si", "2i", 0.3193, 0.9186, 0.663], ["Si", "2i", 0.3234, 0.4541, 0.1899], ["Si", "2i", 0.4227, 0.5413, 0.3807], ["Si", "2i", 0.4924, 0.8201, 0.9119], ["O", "2i", 0.0332, 0.6939, 0.4807], ["O", "2i", 0.0591, 0.1687, 0.9705], ["O", "2i", 0.0692, 0.3985, 0.7234], ["O", "2i", 0.0697, 0.922, 0.2253], ["O", "2i", 0.1379, 0.3059, 0.1933], ["O", "2i", 0.155, 0.7685, 0.6899], ["O", "2i", 0.1681, 0.0188, 0.4286], ["O", "2i", 0.1773, 0.4854, 0.9287], ["O", "2i", 0.2355, 0.1141, 0.6788], ["O", "2i", 0.2497, 0.3871, 0.3947], ["O", "2i", 0.2556, 0.8453, 0.9072], ["O", "2i", 0.2769, 0.6197, 0.1342], ["O", "2i", 0.2837, 0.2207, 0.8386], ["O", "2i", 0.3414, 0.8988, 0.5626], ["O", "2i", 0.3515, 0.0165, 0.1019], ["O", "2i", 0.3547, 0.48, 0.5773], ["O", "2i", 0.3794, 0.738, 0.4178], ["O", "2i", 0.4182, 0.5567, 0.2786], ["O", "2i", 0.448, 0.2651, 0.9958], ["O", "2i", 0.4612, 0.0717, 0.2862], ["O", "2i", 0.4946, 0.6535, 0.8422]], "relaxed_in": "r²SCAN+U (U = 1.7 eV on Mn)", "starting_structure": "a measured one from the Crystallography Open Database"}, "ground_state": {"method": "r²SCAN+U", "program": "dft", "energy_above_hull_meV_per_atom": 0, "magnetic_order": "ferrimagnetic", "kind_of_order_is_decided_in_this_method": false}, "notes_on_the_results": {"notes": ["No barrier is given for interstitial Mn, since the search in the learned potential failed to reach the saddle of a hop that may decide the barrier. So DFT had no sound path to calculate. The search ran in the learned potential PET-OMat, in a supercell of 140 atoms that repeats every 9.7 Å, with the crystal's lattice held. The interstitial and its saddles were then relaxed again in a cell of 280 atoms (13.5 Å), whose energies are given. The potential has no notion of charge. The interstitial can rest in several forms. Form A is a pair of Mn atoms 2.71 Å apart that share one Mn6 site. Form B, which is 0.09 eV higher, is a pair of Mn atoms 2.81 Å apart that share one Mn7 site. Form C, which is 0.26 eV higher, is at (0.05, 0.46, 0.04), with 3 O at 1.98 to 2.13 Å, 2 more O at 2.32 to 2.44 Å, 3 Si at 2.68 to 2.98 Å and 3 Mn at 2.76 to 3.16 Å. Form D, which is 0.25 eV higher, is a pair of Mn atoms 2.87 Å apart that share one Mn3 site. Form E, which is 0.35 eV higher, is at (0.48, 0.50, 0.03), with 6 O at 2.10 to 2.36 Å, 4 Si at 2.62 to 2.88 Å and 2 Mn at 2.82 to 3.12 Å. Energies are counted from the interstitial's lowest form. The interstitial's lowest hops are one from form C to form C, of 1.68 Å, with its saddle at 0.30 eV; one from form E to form E, of 1.04 Å, at 0.44 eV; one from form B to form C, in which 3 atoms move together, by 3.09, 2.02 and 1.84 Å, at 0.59 eV; one from form B to form C, in which 3 atoms move together, by 3.09, 2.06 and 1.84 Å, at 0.60 eV; one from form D to form C, in which 2 atoms move together, by 3.35 and 1.97 Å, at 1.08 eV. Of 76 candidate hops, 38 were followed to a saddle, and 12 of those proved to be several hops in a row. The search dropped 6 of the 76 beforehand, for lying over about 5 eV halfway or for sliding to another resting place. As the potential relaxes them, without DFT, the hops that it followed to a saddle cross the crystal along a at 1.31 eV, which is at best an upper limit. That figure doesn't count as a value. Halfway along, and roughly relaxed by the potential in the smaller cell, 3 hops whose saddles weren't reached lie at 0.54 eV, 1.11 eV and 1.38 eV. The search broke down there, so that is no result. Their bands had their highest images at 5.22 eV, 1.75 eV and 8.96 eV when given up, which is no result either. Every barrier, place, length and energy here, but the perfect crystal's, comes from structures that the learned potential relaxed and DFT didn't. Fixed settings of the search for hops, unless a run says otherwise: BFGS relaxes the defect's forms to 0.015 eV/Å or for 150 steps, whichever comes first. Each hop is first relaxed halfway along, in up to 5 of the roomiest ways past the atoms in between. Only hops that may bear on a barrier, and a few more, get a band, by one of those ways. Another way gets one only if its middle lies below that band's top, so a lower way can be missed. A band starts with 5 to 9 images between its ends, and has springs of 1 eV/Å² and the improved tangent. FIRE moves it to 0.3 eV/Å or for 25 steps, and then, with its top image climbing and looser limits for the others, to 0.04 eV/Å or for 80 steps. A band that passes a resting place is split there. A top image that hasn't settled is then moved on its own, by BFGS. A hop is given up if its ends relax to other places, if over 0.12 eV/Å is left on its top image, or if an atom jumps over 2.2 Å between images. In a larger cell BFGS relaxes each form and saddle to 0.01 eV/Å or for 110 steps, with a saddle kept from moving along its unstable mode, or along its band if none is found. It counts as lost there if its fastest atom's distance to one of its 4 nearest neighbours changes by over 0.3 Å. Any band still running 120 minutes into the search is stopped, and so is any relaxation at 180 minutes. Fixed settings of the denser bands in PET-OMat: up to 12 hops that still have no saddle, and may decide the easiest path or the barrier that was asked for, get such bands from two starts, and keep the lower. Those have 7 to 35 images between their ends, whatever number the run has set, and springs of 5 eV/Å². FIRE moves them whole for up to 250 steps, and only then do their top images climb, by BFGS. They are given up 220 minutes into the search, and in this potential the search's other two limits on time are 180 minutes longer than usual. Within one search, any second potential only recalculates the energies, with no atom moved, and its figures aren't given here.", "The remaining notes are on the crystal's structure and ground state.", "The magnetic order is undecided, since the lowest states are too close to rank with confidence."]}, "run_times": {"this_calculation": ["The learned potential PET-OMat, relaxations and nudged elastic bands for an interstitial's hops, then single points of the smaller cell in MACE-MPA-0 (141 atoms, at least 38 paths, minima and saddles relaxed again with 281 atoms): 5.3 h on 16 vCPUs (AMD EPYC)."]}}